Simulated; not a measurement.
{"formula": "Na2ZnSi2O6", "space_group": "C2/c", "property": "relaxed structure and formation energy", "method": {"name": "r²SCAN", "program": "dft", "known_error": "On oxides and halides in our tests, it missed measured formation enthalpies by 0.07 eV per atom and volumes by 1% on average. Its competing phases and elements may have used any of our builds. Put on one zero, their energies agreed within 0.13 meV per atom in nine of ten, but about one magnetic run in fifty ended in another state."}, "notes": ["A learned potential took the relaxation's first steps, and DFT finished it. No distortion of lower symmetry was looked for, except any that an order of spins or orbitals brings, so the crystal may be unstable against one.", "The hull is built from a list of measured and predicted phases of these elements, in the same method. Most of those were relaxed by a learned potential and then loosely by DFT, which in a few left the potential's cell as it was.", "A label such as O1 counts that element's sites, in the structure's order.", "The formation energy is relative to bcc Na, hcp Zn, diamond Si and O₂ molecules.", "A real form can lie above another if it is made at high pressure or temperature. DFT can also misrank two forms, as r²SCAN puts rutile above anatase, and hcp Co above bcc.", "The gap in r²SCAN is typically 20 to 30% too narrow, by our tests."], "structure": {"cell": {"a": 6.135, "b": 9.523, "c": 9.905, "beta": 92.62}, "sites": [["Na", "8f", 0.0643, 0.3237, 0.1052], ["Zn", "4e", 0, 0.7297, 0.25], ["Si", "8f", 0.1523, 0.0145, 0.1384], ["O", "4a", 0, 0, 0], ["O", "4e", 0, 0.0922, 0.25], ["O", "8f", 0.151, 0.3791, 0.8911], ["O", "8f", 0.2282, 0.1378, 0.6925]], "relaxed_in": "r²SCAN", "before_relaxation": {"source": "a calculated one from the Materials Project", "space_group": "C2/c", "cell": {"a": 6.103, "b": 9.493, "c": 9.876, "beta": 92.31}, "sites": [["Na", "8f", 0.0661, 0.3215, 0.1058], ["Zn", "4e", 0, 0.7278, 0.25], ["Si", "8f", 0.1531, 0.0136, 0.1378], ["O", "4a", 0, 0, 0], ["O", "4e", 0, 0.0914, 0.25], ["O", "8f", 0.1501, 0.3793, 0.8925], ["O", "8f", 0.2293, 0.1389, 0.6919]]}}, "values": {"formation_energy_eV_per_atom": -2.532, "energy_above_hull_meV_per_atom": 13, "cohesive_energy_eV_per_atom": 5.26, "band_gap_eV": 4.29, "gap_is_direct": true, "least_direct_gap_eV": 4.29, "density_g_per_cm3": 3.03, "volume_Å3_per_atom": 13.14, "magnetic_order": "none", "dimensions_of_bonding": 3, "is_polar": false, "nearest_neighbours_Å": {"Si–O": 1.61, "Zn–O": 1.94, "Na–O": 2.27}, "neighbours": {"Na": "6 O (5 at 2.27 to 2.67 and 1 at 3.12 Å), 1 Si at 3.01 Å, 1 Na at 3.01 Å and 1 Zn at 3.11 Å [2 more O at 3.27 to 3.36 Å]", "Zn": "4 O (2 at 1.94 and 2 at 1.99 Å) [ZnO₄ tetrahedron, angles 101 to 117°]", "Si": "4 O (2 at 1.61, 1 at 1.63 and 1 at 1.65 Å) [SiO₄ tetrahedron, angles 106 to 115°]", "O1": "2 Si at 1.63 Å (180° apart)", "O2": "2 Si at 1.65 Å (127° apart) and 2 Na at 2.67 Å", "O3": "1 Si at 1.61 Å, 1 Zn at 1.94 Å (Si–O–Zn 123°) and 3 Na (1 at 2.27, 1 at 2.60 and 1 at 3.12 Å)", "O4": "1 Si at 1.61 Å, 1 Zn at 1.99 Å (Si–O–Zn 118°) and 2 Na at 2.30 and 2.35 Å"}, "shortest_distances_of_other_pairs_Å": {"Si–Si": 2.96, "Zn–Si": 3.09}, "lowest_mixture_of_other_formulas": [{"formula": "Na2Zn2Si2O7", "space_group": "Ama2", "share_of_atoms": 0.591, "formation_energy_eV_per_atom": -2.415, "structure_is_from": "the Materials Project"}, {"formula": "Na2Si2O5", "space_group": "P2_1/c", "share_of_atoms": 0.409, "formation_energy_eV_per_atom": -2.728, "structure_is_from": "the Materials Project"}], "energy_above_that_mixture_meV_per_atom": 11}, "measured": ["Measured on Na2ZnSi2O6 (zinc chkalovite, Fdd2): density 3.1 g/cm³.", "Measured: volume 12.91 Å³/atom (293 K, diffraction)."], "notes_on_the_results": {"notes": ["Through its 6 O, Na shares a face with 1 Na, edges with 2 Na, 1 Zn and 2 Si, and corners with 2 Na (Na–O–Na 163°), 3 Zn and 3 Si. Through its 4 O, Zn shares edges with 2 Na, and corners with 6 Na and 4 Si. Through its 4 O, Si shares edges with 2 Na, and corners with 3 Na, 2 Zn and 2 Si (Si–O–Si 127 to 180°).", "The crystal lies 13 meV per atom above another structure of this formula, a measured one (COD 1527135) in space group Fdd2. That structure has a formation energy of −2.545 eV per atom and 12.8 Å³ per atom, and is listed with 22 atoms in its primitive cell. On its own mesh of k-points, that structure's gap is 4.6 eV in r²SCAN.", "The relaxed crystal is itself among the listed phases, one from the Materials Project, and the Materials Project or the COD lists a sample in its space group.", "No moments survive from a start with parallel spins.", "The band gap is direct, at Γ."]}, "run_times": {"relaxation_and_ground_state": ["The learned potential PET-MAD, first guess at the structure, which DFT may not use (22 atoms): 17 s on 4 vCPUs (Intel Xeon).", "r²SCAN single point (22 atoms, 32 k-points, spin-polarised): 10 s on 4 vCPUs (Intel Xeon 6975P-C).", "r²SCAN single point (22 atoms, 128 k-points): 7 s on 16 vCPUs (AMD EPYC).", "r²SCAN relaxation (22 atoms, 32 k-points, 6 steps): 32 s on 4 vCPUs (Intel Xeon Platinum 8259CL).", "r²SCAN single point with band energies, 2 runs (22 atoms, 32 k-points): 7 s (bands at 5 k-points) and 17 s (bands at 75 k-points) on 4 vCPUs (Intel Xeon 6975P-C).", "Together these used 7.4 vCPU-minutes."]}}